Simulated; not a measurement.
{"title": "Selective deposition: binding and first reactions of Ru(EtCp)₂ [bis(ethylcyclopentadienyl)ruthenium] on Cu₂O(100) with 5.6 bridging OH per nm² (a model of copper's native oxide)", "notation": "A star marks what is bound to the surface. EtCp is ethylcyclopentadienyl.", "series": [{"series": "Selective deposition: Ru(EtCp)₂ [bis(ethylcyclopentadienyl)ruthenium] on each surface", "what_changes": "the surface"}, {"series": "Selective deposition: each precursor on Cu₂O(100) with 5.6 bridging OH per nm² (a model of copper's native oxide)", "what_changes": "the precursor"}], "method": {"slab": "The slab was cut from the bulk crystal, with 4 planes of Cu, and an H on each outer O of both sides, so that every Cu is Cu(I) with two bonds. The whole slab was relaxed, and its lower half then held. Three anneals of 1.5 ps from 550 K in r²SCAN+rVV10 found no lower form. For this record DFT relaxed all but the 56 held atoms of the slab's 120 (Cu₆₄H₁₆O₄₀), in a periodic cell of 11.96 by 11.96 Å at 90° (1.43 nm²) that is 32.5 Å high.", "dft": "Plane-wave PAW DFT, with a cutoff of 540 eV (around which the plane waves fade out), the Γ point alone, Gaussian smearing of 0.01 eV and a dipole correction. Each gas is one molecule in a box, at the same cutoff. Structures were converged on r²SCAN+rVV10's own forces, to 0.03 eV/Å unless a doubt says otherwise, by our optimiser, in which a learned potential only chooses the next point. Each energy is then a single point with a search for lower electronic states, magnetic ones included. The values in HSE06-D3(BJ), optB88-vdW and rev-vdW-DF2 are such single points on r²SCAN+rVV10's structures, and not those methods' own minima or saddles. ωB97M-V was run only where r²SCAN+rVV10 gives the slab a gap of over 1.2 eV in all the states concerned.", "search_for_poses": "Poses of the whole molecule were proposed by the learned potential PET-MAD-S 1.6.0 and another learned potential, from 240 starts and by brief heating. DFT relaxed 7 of the lowest. The bound state is the lowest that stayed whole, of those and of the reactions' own starts, and a lower one may exist.", "search_for_reactions": "The sorts of reaction were chosen by rule, from the molecule's groups and the face's sites. Each was searched with the potential PET-MAD (PET-MAD-S 1.6, learned from r²SCAN without spin), with D3(BJ) added, from many docked starts at a few sites of each kind and from the lowest poses, by climbing from half-made bonds and by driving them. A second search with a learned potential proposed further paths. DFT followed the likeliest paths of the likeliest sorts, going by their tops and by how firmly their products are held. A product is its own path's, and a lower one may lie at another site. A saddle has a negative curvature in DFT, and was followed down on both sides. No barrier was searched for between the gas, the bound state and a path's own start. A lower path, or another reaction altogether, may exist.", "warnings": "The optimiser's points go through the program's interface for dynamics, which can warn of a trajectory's energy whenever the search jumps to an unrelated structure. A real change of electronic state at a given structure shows against its single point, and is then listed as a doubt.", "states": "All of these are r²SCAN+rVV10's, unless a key names another method. An atom's number is its place in the cell, and a bonded neighbour is any atom within about 1.3 times the sum of the covalent radii, which at a saddle can be a mere contact. Energies count from the surface before the step, with any arriving gas far away. An imaginary wavenumber is from DFT's curvature along a direction that the optimiser's model gave, so its size is a lower limit. A slab's gap and edges are those of the whole thin slab at its k-points, surface states and underside included, so they aren't the material's own. Where a molecule has no bound empty level, its LUMO is a state of its box. The dipole is the whole cell's, and is positive where its positive end is on top. Lists of vibrations hold the other atoms still, and so can give a smaller imaginary one. Positions are those of the molecule and the atoms that hold it, with the vacuum along +z."}, "known_errors": ["This method's transition states missed our check against measurements: r²SCAN+rVV10 put 18 of 19, mostly of small molecules on silicon and metals, lower against the gas than experiments do, and was off by 0.38 eV on average (76% of their mean size, or 3.7 decades in a rate at 250 °C), and rev-vdW-DF2 by 0.30 eV (59%). A second check judged r²SCAN+rVV10's mean errors by pass marks that we fixed beforehand. Its measurements are mostly of small molecules, and its desorptions mostly of weakly bound ones, near 200 K. The 55 free-energy barriers to desorption from metals were 22% off, mostly too high, which passes, but is no better than guessing one value for all (rev-vdW-DF2 was 30% off, mostly too low, and misses). Without Au and Ag r²SCAN+rVV10's error is 32%, which would miss. The 31 on bare oxides and graphite were 18% off, which passes (rev-vdW-DF2 was 29% off, and misses). The 20 prefactors of desorption were 1.5 decades off, mostly too high, which only just passes, but is no better than guessing one value for all. The 16 free-energy barriers to a first reaction on metals were 26% off, mostly too low, which misses (rev-vdW-DF2 was 26% off, mostly too low, and misses). The 14 free-energy barriers to a layer's decomposition on metals were 51% off, mostly too high, which misses, and is no better than guessing one value for all (rev-vdW-DF2 was 50% off, and misses). The worst was four times too high, in a perfect layer that left its fragments no free site, and 3 more layers gave no value. The 10 chances that a precursor reacts at a collision were 4.2 decades off, too high in 8, which misses, and is no better than guessing one value for all (rev-vdW-DF2 was 4.0 decades off, too high in 8, and misses). About half of those references are our estimates from the dose that saturates a face, whereas the calculation is for its best site. The 12 chances that H₂ or CH₄ reacts at a collision with a metal were 1.6 decades off, too high in 12, which passes (rev-vdW-DF2 was 1.0 decades off, too high in 10, and passes). The 43 full layers' densities were 27% off, which misses. On metals the outcome was right for 42 of 43 molecules that react on heating, and 18 of 27 that leave whole, which misses. Another 5 of its slowest cases hadn't ended. No rate was checked for a precursor of Mo, Ru or Hf, on a native oxide, or for any precursor on a layer.", "In r²SCAN+rVV10, 39 bound states moved by 0.02 eV on average (1% of the binding), and by 0.2 eV at most. The tops of 34 fastest reactions moved by 0.11 eV (11% of the barrier): four were lower by 0.1 to 0.5 eV, and three were higher, the worst by 0.8 and 1.2 eV. Once a slower reaction's top fell by 0.5 eV, which made it the fastest. Both searches share their potentials and their rules for sites, so they can miss the same path.", "Outside the rates, energies are electronic ones, extrapolated to no smearing, with no zero-point, thermal or entropy terms and no spin–orbit coupling. They hold for this slab and coverage, and the slab's size wasn't varied for this case.", "The face is one ideal slab, without steps, defects or impurities other than any that its description names, and it carries one such molecule in each cell.", "These are calculated steps on ideal slabs, and no forecast of whether or where a film grows, even where the methods agree. A rule that we built on such steps called 22 of 50 published cases of selective deposition rightly (44%), where always saying “no selectivity” gets 25."], "doubts": ["A real native oxide is disordered, can have Cu(II) at its top, and has the metal beneath it. This slab has none of those, and no Cu that lacks a bond."], "binding": {"value": {"quantity": "adsorption energy, which is negative where it binds. With its sign turned it's the barrier to desorption, if none lies in the way of adsorption", "eV": {"r²SCAN+rVV10": -1.11, "HSE06-D3(BJ)": -1.25, "optB88-vdW": -1.17, "rev-vdW-DF2": -0.87}, "agreement": "The slab's 4 methods with dispersion agree on the sign, and span 0.38 eV, or 34% of r²SCAN+rVV10's value."}, "relaxed_poses_above_the_lowest_in_r²SCAN+rVV10_eV": "0.00, 0.02, 0.07, 0.09, 0.12, 0.12, 0.24. These are the relaxations' own energies, before any search for a lower magnetic state.", "held_by": "no bond or hydrogen bond, going by distances", "shortest_distances_Å": {"its H to the face's Cu": 2.47}, "states": {"the surface alone": {"bonded_neighbours_Å": {"Cu90": "O77 1.84, O98 1.85", "Cu91": "O74 1.84, O99 1.85"}, "bader_charges_e": {"Cu90": 0.59, "Cu91": 0.59}, "gap_eV": {"r²SCAN+rVV10": 1.15, "HSE06-D3(BJ)": 2.39}, "band_edges_from_the_vacuum_eV": {"r²SCAN+rVV10": {"highest_filled": -4.16, "lowest_empty": -3.0}, "HSE06-D3(BJ)": {"highest_filled": -4.9, "lowest_empty": -2.51}}, "dipole_e_Å": 0.01}, "the free molecule": {"bonded_neighbours_Å": {"Ru121": "10 C at 2.18 to 2.19", "H129": "C122 1.08", "H151": "C142 1.08"}, "bader_charges_e": {"Ru121": 0.66, "H129": 0.04, "H151": 0.03}, "homo_lumo_gap_eV": {"r²SCAN+rVV10": 4.27, "HSE06-D3(BJ)": 5.01}}, "the bound molecule": {"bonded_neighbours_Å": {"Cu90": "O77 1.83, O98 1.84, Cu58 2.80", "Cu91": "O74 1.84, O99 1.86, Cu67 2.80, Cu59 2.82, Cu83 2.83", "Ru121": "10 C at 2.17 to 2.22", "H129": "C122 1.08", "H151": "C142 1.08"}, "bader_charges_e": {"Cu90": 0.58, "Cu91": 0.58, "Ru121": 0.62, "H129": 0.05, "H151": 0.03, "sum over the atoms from the gas": 0.0}, "gap_eV": {"r²SCAN+rVV10": 1.16, "HSE06-D3(BJ)": 2.4}, "dipole_e_Å": 0.32}}, "vibrations": {"method": "r²SCAN+rVV10, harmonic, with imaginary wavenumbers written as negative", "moving_atoms": "C14H18Ru", "zero_point_energy_less_the_reactants_eV": 0.01, "wavenumbers_per_cm": [3230, 3225, 3217, 3206, 3203, 3201, 3164, 3130, 3107, 3097, 3093, 3092, 3063, 3028, 3026, 3013, 3007, 2956, 1505, 1502, 1490, 1488, 1485, 1482, 1471, 1469, 1417, 1414, 1406, 1394, 1391, 1385, 1384, 1371, 1335, 1327, 1288, 1283, 1245, 1242, 1226, 1216, 1090, 1077, 1073, 1071, 1062, 1056, 1054, 1049, 1035, 1026, 993, 982, 920, 911, 907, 896, 878, 860, 856, 851, 842, 829, 825, 814, 803, 778, 674, 636, 610, 609, 603, 594, 482, 459, 430, 408, 390, 375, 357, 328, 273, 250, 238, 228, 191, 167, 150, 109, 102, 81, 80, 62, 50, 47, 35, 27, 20]}, "positions_Å": "Cu58 7.51 8.98 11.85; Cu59 4.47 11.98 11.87; Cu67 1.49 11.95 11.86; O74 3.01 8.97 12.91; O77 5.98 5.88 12.87; Cu83 2.98 13.40 13.86; Cu90 6.08 7.49 13.74; Cu91 2.97 10.58 13.80; O98 6.29 8.91 14.89; O99 2.93 11.97 15.03; Ru121 4.83 7.68 18.01; C122 6.32 6.38 17.01; C123 7.00 7.29 17.88; C124 8.14 8.18 17.49; C125 9.49 7.58 17.90; C126 6.52 7.03 19.20; C127 5.55 5.98 19.14; C128 5.42 5.58 17.78; H129 6.50 6.29 15.94; H130 8.12 8.33 16.41; H131 8.03 9.17 17.94; H132 9.60 7.58 18.99; H133 10.31 8.15 17.47; H134 9.57 6.55 17.56; H135 6.85 7.54 20.10; H136 5.02 5.56 19.98; H137 4.80 4.78 17.40; C138 3.82 9.30 19.07; C139 4.28 9.81 17.81; C140 5.17 10.99 17.60; C141 6.08 11.30 18.78; C142 3.61 9.04 16.79; C143 2.75 8.08 17.41; C144 2.89 8.24 18.82; H145 4.13 9.65 20.04; H146 5.78 10.83 16.70; H147 4.55 11.87 17.40; H148 6.64 10.41 19.08; H149 5.50 11.63 19.65; H150 6.79 12.09 18.53; H151 3.70 9.21 15.72; H152 2.13 7.36 16.90; H153 2.38 7.66 19.58"}, "reactions": [{"sort": "scission of one of its C–H bonds", "equation": "Ru(EtCp)₂ → C₁₄H₁₇Ru* + H*, by C–H scission, and then H₂O leaves to the gas, taking the face's OH with it", "reacting_bonds": {"where_the_path's_search_began": "at a C bonded to two C, one H and one Ru, with the molecule's H brought to an OH bonded to two Cu, and its C to a Cu atom bonded to two O, across the bond between those", "bonds_to_form": ["H152–O97", "C143–Cu81"], "bonds_to_break": ["C143–H152"], "bonds_free_to_break_or_stay": ["O97–Cu81"]}, "outcome": "One saddle was found on the path. The product has a lower form, which a learned potential found and DFT relaxed, and the way to it wasn't calculated. The reaction energy is that form's. The by-product was then taken away and the rest relaxed by DFT, with no saddle for its leaving searched for.", "doubts": ["Some of these results are doubtful; see the notes after them."], "values": [{"quantity": "barrier, from the bound molecule to the highest saddle", "eV": {"r²SCAN+rVV10": 1.62, "HSE06-D3(BJ)": 1.69, "optB88-vdW": 1.66, "rev-vdW-DF2": 1.57}, "agreement": "The slab's 4 methods with dispersion span 0.12 eV, or 7% of r²SCAN+rVV10's value."}, {"quantity": "energy of the highest saddle, from the reactants apart", "eV": {"r²SCAN+rVV10": 0.51, "HSE06-D3(BJ)": 0.45, "optB88-vdW": 0.49, "rev-vdW-DF2": 0.7}, "agreement": "The slab's 4 methods with dispersion agree on the sign, and span 0.25 eV, or 49% of r²SCAN+rVV10's value."}, {"quantity": "reaction energy with all the products on the surface, from the reactants apart", "eV": {"r²SCAN+rVV10": -1.06, "HSE06-D3(BJ)": -1.09, "optB88-vdW": -0.95, "rev-vdW-DF2": -0.74}, "agreement": "The slab's 4 methods with dispersion agree on the sign, and span 0.35 eV, or 33% of r²SCAN+rVV10's value."}, {"quantity": "reaction energy with the by-product in the gas, from the reactants apart", "eV": {"r²SCAN+rVV10": -0.49, "HSE06-D3(BJ)": -0.64, "optB88-vdW": -0.46, "rev-vdW-DF2": -0.3}, "agreement": "The slab's 4 methods with dispersion agree on the sign, and span 0.34 eV, or 69% of r²SCAN+rVV10's value."}, {"quantity": "desorption energy of the by-product, which includes the surface's relaxation afterwards, with no barrier searched for", "eV": {"r²SCAN+rVV10": 0.57, "HSE06-D3(BJ)": 0.45, "optB88-vdW": 0.49, "rev-vdW-DF2": 0.44}, "agreement": "The slab's 4 methods with dispersion agree on the sign, and span 0.13 eV, or 23% of r²SCAN+rVV10's value."}], "states": [{"state": "the path's start", "is": "a minimum", "energy_eV": -0.99, "lengths_Å": {"H152–O97": 2.41, "C143–Cu81": 3.69, "C143–H152": 1.08, "O97–Cu81": 1.86}, "bonded_neighbours_Å": {"Cu81": "O74 1.84, O97 1.86, Cu89 2.79", "O97": "H113 0.97, Cu89 1.84, Cu81 1.86", "C143": "H152 1.08, C144 1.43, C142 1.43, Ru121 2.19", "H152": "C143 1.08"}, "bader_charges_e": {"Cu81": 0.58, "O97": -1.15, "C143": -0.14, "H152": 0.08, "sum over the atoms from the gas": -0.02}, "gap_eV": {"r²SCAN+rVV10": 1.16, "HSE06-D3(BJ)": 2.4}, "dipole_e_Å": 0.22}, {"state": "the saddle", "is": "a saddle", "energy_eV": 0.51, "lengths_Å": {"H152–O97": 1.3, "C143–Cu81": 1.96, "C143–H152": 1.35, "O97–Cu81": 2.86}, "angles_deg": {"C143–H152–O97": 161, "Cu81–O97–H152": 35, "H152–C143–Cu81": 69, "O97–Cu81–C143": 62}, "imaginary_wavenumber_per_cm": 996, "bonded_neighbours_Å": {"Cu81": "O74 1.88, C143 1.96, Cu94 2.62, Cu62 2.80", "O97": "H113 0.96, Cu89 1.82", "C143": "H152 1.35, C144 1.44, C142 1.46, Cu81 1.96, Ru121 2.20", "H152": "C143 1.35"}, "bader_charges_e": {"Cu81": 0.53, "O97": -1.19, "C143": -0.45, "H152": 0.43, "sum over the atoms from the gas": 0.05}, "gap_eV": {"r²SCAN+rVV10": 1.15, "HSE06-D3(BJ)": 2.38}, "dipole_e_Å": 0.25}, {"state": "the path's end", "is": "a minimum", "energy_eV": 0.15, "lengths_Å": {"H152–O97": 1.0, "C143–Cu81": 1.86, "C143–H152": 2.07, "O97–Cu81": 3.07}, "bonded_neighbours_Å": {"Cu81": "O74 1.85, C143 1.86, Cu91 2.61, Cu94 2.73", "O97": "H113 0.97, H152 1.00, Cu89 1.89", "C143": "C144 1.44, C142 1.46, Cu81 1.86, Ru121 2.23", "H152": "O97 1.00"}, "bader_charges_e": {"Cu81": 0.43, "O97": -1.2, "C143": -0.39, "H152": 0.6, "sum over the atoms from the gas": 0.16}, "gap_eV": {"r²SCAN+rVV10": 1.14, "HSE06-D3(BJ)": 2.36}, "dipole_e_Å": 0.14, "other_bonds_since_the_reactants": "Cu81–Cu91 formed"}, {"state": "the settled product", "bonded_neighbours_Å": {"Cu81": "O74 1.91, C143 2.02, Cu89 2.43, Cu65 2.57, Cu94 2.72, Cu57 2.75, Cu62 2.79", "O97": "H113 0.97, H152 0.97", "C143": "C144 1.46, C142 1.47, Cu89 1.91, Cu81 2.02, Ru121 2.23", "H152": "O97 0.97"}, "bader_charges_e": {"Cu81": 0.48, "O97": -1.21, "C143": -0.41, "H152": 0.6}, "gap_eV": {"r²SCAN+rVV10": 1.17, "HSE06-D3(BJ)": 2.4}, "dipole_e_Å": 0.12}, {"state": "the product without its by-product", "bonded_neighbours_Å": {"Cu81": "O74 1.89, C143 1.96, Cu89 2.43, Cu65 2.60, Cu57 2.70, Cu62 2.81, Cu94 2.83", "C143": "C142 1.46, C144 1.46, Cu89 1.91, Cu81 1.96, Ru121 2.22"}, "bader_charges_e": {"Cu81": 0.47, "C143": -0.4}, "gap_eV": {"r²SCAN+rVV10": 1.17, "HSE06-D3(BJ)": 2.41}, "dipole_e_Å": 0.28}], "vibrations_at_its_top": {"method": "r²SCAN+rVV10, harmonic, with imaginary wavenumbers written as negative", "moving_atoms": "C14H19ORu", "zero_point_energy_less_the_reactants_eV": -0.17, "wavenumbers_per_cm": [3765, 3228, 3216, 3212, 3207, 3198, 3178, 3165, 3091, 3089, 3088, 3079, 3064, 3055, 3024, 3012, 2996, 2995, 1498, 1496, 1489, 1489, 1481, 1476, 1472, 1470, 1420, 1400, 1396, 1389, 1387, 1385, 1375, 1350, 1342, 1326, 1294, 1288, 1242, 1242, 1230, 1228, 1204, 1145, 1087, 1076, 1069, 1067, 1058, 1056, 1056, 1036, 1030, 991, 981, 923, 916, 896, 895, 868, 868, 857, 840, 836, 832, 814, 791, 789, 777, 679, 660, 640, 617, 601, 596, 551, 488, 478, 448, 420, 394, 389, 353, 352, 310, 291, 254, 244, 221, 198, 180, 171, 160, 133, 118, 115, 94, 82, 68, 61, 47, 29, 26, 20, -1002]}, "positions_Å": {"the saddle": "Cu62 1.42 8.98 11.81; O74 2.94 8.98 12.82; Cu81 2.42 7.73 14.11; Cu89 3.35 4.36 13.98; Cu94 -0.18 7.53 13.90; O97 3.66 5.49 15.36; H113 4.56 5.45 15.72; Ru121 3.25 7.75 18.03; C122 5.33 7.07 18.04; C123 5.28 8.37 18.64; C124 6.09 9.56 18.22; C125 5.31 10.86 18.11; C126 4.43 8.27 19.79; C127 3.97 6.91 19.90; C128 4.53 6.17 18.81; H129 5.91 6.83 17.16; H130 6.90 9.69 18.95; H131 6.56 9.34 17.26; H132 4.51 10.76 17.37; H133 5.96 11.68 17.81; H134 4.84 11.14 19.06; H135 4.18 9.07 20.46; H136 3.32 6.52 20.66; H137 4.37 5.13 18.60; C138 1.06 7.90 18.05; C139 1.62 9.18 17.70; C140 1.35 10.50 18.34; C141 0.28 11.28 17.57; C142 2.38 8.97 16.50; C143 2.26 7.58 16.07; C144 1.45 6.94 17.08; H145 0.45 7.72 18.92; H146 1.03 10.34 19.37; H147 2.27 11.09 18.37; H148 -0.65 10.71 17.50; H149 0.63 11.50 16.55; H150 0.06 12.24 18.05; H151 2.88 9.77 15.97; H152 3.09 6.64 15.57; H153 1.21 5.89 17.09", "the product without its by-product": "Cu57 4.44 6.00 11.92; Cu62 1.52 8.97 11.87; Cu65 1.45 5.97 11.78; O74 3.01 8.92 12.96; Cu81 2.75 7.19 13.67; Cu89 2.89 4.79 14.07; Cu94 -0.05 7.56 13.77; Ru121 2.89 4.99 17.18; C122 3.93 3.07 16.96; C123 4.62 3.87 17.92; C124 6.07 4.27 17.85; C125 6.41 5.59 18.52; C126 3.70 4.13 18.99; C127 2.46 3.49 18.69; C128 2.61 2.82 17.43; H129 4.37 2.71 16.04; H130 6.66 3.46 18.30; H131 6.35 4.31 16.80; H132 5.91 6.41 18.01; H133 7.49 5.77 18.47; H134 6.12 5.61 19.57; H135 3.91 4.71 19.88; H136 1.58 3.49 19.31; H137 1.87 2.19 16.96; C138 1.53 6.70 17.39; C139 2.87 7.18 17.46; C140 3.44 8.05 18.53; C141 3.52 9.50 18.05; C142 3.51 6.84 16.23; C143 2.56 6.18 15.34; C144 1.33 6.09 16.12; H145 0.79 6.79 18.17; H146 2.82 7.97 19.43; H147 4.44 7.71 18.81; H148 4.17 9.58 17.17; H149 3.92 10.15 18.83; H150 2.53 9.87 17.77; H151 4.53 7.08 15.97; H153 0.41 5.64 15.78"}, "notes_on_the_results": {"doubts": ["Its by-product was taken away and the rest relaxed. A short scan of any bond that held it met nothing harder than the reaction itself, but no saddle was searched for, so the rate is an upper limit."]}}, {"sort": "exchange of its EtCp with the face's O–H", "equation": "O–H* + Ru(EtCp)₂ → O–Ru(EtCp)* + EtCpH", "reacting_bonds": {"where_the_path's_search_began": "at an OH bonded to two Cu, with that group's own hydrogen", "bonds_to_form": ["H114–C142", "Ru121–O98"], "bonds_to_break": ["O98–H114"], "bonds_free_to_break_or_stay": ["Ru121–C138", "Ru121–C139", "Ru121–C142", "Ru121–C143", "Ru121–C144"]}, "outcome": "One saddle was found on the path. The product has a lower form, which a learned potential found and DFT relaxed, and the way to it wasn't calculated.", "values": [{"quantity": "barrier, from the bound molecule to the highest saddle", "eV": {"r²SCAN+rVV10": 2.15, "HSE06-D3(BJ)": 2.56, "optB88-vdW": 2.2, "rev-vdW-DF2": 2.22}, "agreement": "The slab's 4 methods with dispersion span 0.41 eV, or 19% of r²SCAN+rVV10's value."}, {"quantity": "energy of the highest saddle, from the reactants apart", "eV": {"r²SCAN+rVV10": 1.04, "HSE06-D3(BJ)": 1.31, "optB88-vdW": 1.03, "rev-vdW-DF2": 1.34}, "agreement": "The slab's 4 methods with dispersion agree on the sign, and span 0.31 eV, or 30% of r²SCAN+rVV10's value."}, {"quantity": "reaction energy with all the products on the surface, from the reactants apart", "eV": {"r²SCAN+rVV10": 0.31, "HSE06-D3(BJ)": 0.68, "optB88-vdW": 0.25, "rev-vdW-DF2": 0.58}, "agreement": "The slab's 4 methods with dispersion agree on the sign, and span 0.43 eV, or 139% of r²SCAN+rVV10's value."}, {"quantity": "reaction energy with the by-product in the gas, from the reactants apart", "eV": {"r²SCAN+rVV10": 1.41, "HSE06-D3(BJ)": 1.69, "optB88-vdW": 1.3, "rev-vdW-DF2": 1.54}, "agreement": "The slab's 4 methods with dispersion agree on the sign, and span 0.39 eV, or 28% of r²SCAN+rVV10's value."}, {"quantity": "the same, with the product in its settled form", "eV": {"r²SCAN+rVV10": 1.22, "HSE06-D3(BJ)": 1.48, "optB88-vdW": 1.1, "rev-vdW-DF2": 1.34}, "agreement": "The slab's 4 methods with dispersion agree on the sign, and span 0.38 eV, or 31% of r²SCAN+rVV10's value."}, {"quantity": "desorption energy of the by-product, which includes the surface's relaxation afterwards, with no barrier searched for", "eV": {"r²SCAN+rVV10": 1.1, "HSE06-D3(BJ)": 1.02, "optB88-vdW": 1.05, "rev-vdW-DF2": 0.95}, "agreement": "The slab's 4 methods with dispersion agree on the sign, and span 0.15 eV, or 14% of r²SCAN+rVV10's value."}], "states": [{"state": "the saddle", "is": "a saddle", "energy_eV": 1.04, "lengths_Å": {"H114–C142": 1.35, "Ru121–O98": 2.21, "O98–H114": 1.25, "Ru121–C138": 2.37, "Ru121–C139": 2.84, "Ru121–C142": 2.91, "Ru121–C143": 2.44, "Ru121–C144": 2.17}, "angles_deg": {"O98–H114–C142": 150, "Ru121–C142–H114": 61, "H114–O98–Ru121": 90, "C138–Ru121–O98": 97, "C139–Ru121–O98": 67, "C142–Ru121–O98": 57, "C143–Ru121–O98": 80, "C144–Ru121–O98": 110}, "imaginary_wavenumber_per_cm": 1175, "bonded_neighbours_Å": {"O98": "H114 1.25, Cu90 1.84, Cu82 1.86, Ru121 2.21", "H114": "O98 1.25, C142 1.35", "Ru121": "8 C at 2.11 to 2.44, O98 2.21", "C138": "H145 1.08, C139 1.40, C144 1.44, Ru121 2.37", "C139": "C138 1.40, C142 1.45, C140 1.49", "C142": "H151 1.09, H114 1.35, C139 1.45, C143 1.47", "C143": "H152 1.08, C144 1.41, C142 1.47, Ru121 2.44", "C144": "H153 1.08, C143 1.41, C138 1.44, Ru121 2.17"}, "bader_charges_e": {"O98": -1.12, "H114": 0.39, "Ru121": 0.77, "C138": -0.12, "C139": -0.04, "C142": -0.19, "C143": -0.13, "C144": -0.11}, "gap_eV": {"r²SCAN+rVV10": 1.14, "HSE06-D3(BJ)": 2.37}, "dipole_e_Å": 0.33}, {"state": "the path's end", "is": "a minimum", "energy_eV": 0.31, "lengths_Å": {"H114–C142": 1.1, "Ru121–O98": 2.15, "O98–H114": 2.18, "Ru121–C138": 2.18, "Ru121–C139": 2.32, "Ru121–C142": 2.75, "Ru121–C143": 2.24, "Ru121–C144": 2.13}, "bonded_neighbours_Å": {"O98": "Cu82 1.81, Cu90 1.82, Ru121 2.15", "H114": "C142 1.10", "Ru121": "9 C at 2.13 to 2.32, O98 2.15", "C138": "H145 1.08, C139 1.41, C144 1.44, Ru121 2.18", "C139": "C138 1.41, C140 1.49, C142 1.52, Ru121 2.32", "C142": "H114 1.10, H151 1.11, C143 1.51, C139 1.52", "C143": "H152 1.08, C144 1.42, C142 1.51, Ru121 2.24", "C144": "H153 1.08, C143 1.42, C138 1.44, Ru121 2.13"}, "bader_charges_e": {"O98": -1.09, "H114": 0.04, "Ru121": 0.89, "C138": -0.11, "C139": -0.09, "C142": 0.04, "C143": -0.12, "C144": -0.11}, "gap_eV": {"r²SCAN+rVV10": 1.11, "HSE06-D3(BJ)": 2.3}, "dipole_e_Å": 0.64}, {"state": "the surface after the step", "is": "a minimum", "lengths_Å": {"Ru121–O98": 1.96}, "bonded_neighbours_Å": {"O98": "Cu82 1.80, Cu90 1.81, Ru121 1.96", "Ru121": "O98 1.96, C127 2.09, C126 2.11, C128 2.12, C123 2.19, C122 2.20, Cu95 2.84, Cu85 2.86"}, "bader_charges_e": {"O98": -1.07, "Ru121": 0.62}, "gap_eV": {"r²SCAN+rVV10": 1.1, "HSE06-D3(BJ)": 2.28}, "band_edges_from_the_vacuum_eV": {"r²SCAN+rVV10": {"highest_filled": -3.97, "lowest_empty": -2.87}, "HSE06-D3(BJ)": {"highest_filled": -4.62, "lowest_empty": -2.35}}, "dipole_e_Å": 0.12, "other_bonds_since_the_reactants": "Cu85–Ru121 and Cu95–Ru121 formed"}, {"state": "the settled product", "bonded_neighbours_Å": {"O98": "Cu90 1.80, Cu82 1.81, Ru121 1.96", "Ru121": "O98 1.96, C126 2.10, C123 2.11, C127 2.13, C122 2.14, C128 2.20, Cu85 2.82, Cu95 2.86"}, "bader_charges_e": {"O98": -1.06, "Ru121": 0.61}, "gap_eV": {"r²SCAN+rVV10": 1.1, "HSE06-D3(BJ)": 2.26}, "dipole_e_Å": 0.09}]}, {"sort": "scission of its Ru–EtCp bond", "equation": "Ru(EtCp)₂ → Ru(EtCp)* + EtCp*", "reacting_bonds": {"where_the_path's_search_began": "with the molecule's Ru brought to an OH bonded to two Cu, and its C to a Cu atom bonded to two O", "bonds_to_form": ["Ru121–O102", "C122–Cu85"], "bonds_to_break": ["Ru121–C122", "Ru121–C123", "Ru121–C126", "Ru121–C127", "Ru121–C128"]}, "outcome": "Three saddles were found on the path.", "doubts": ["Some of these results are doubtful; see the notes after them."], "values": [{"quantity": "barrier, from the bound molecule to the highest saddle", "eV": {"r²SCAN+rVV10": 3.21, "HSE06-D3(BJ)": 3.64, "optB88-vdW": 3.3, "rev-vdW-DF2": 3.4}, "agreement": "The slab's 4 methods with dispersion span 0.43 eV, or 13% of r²SCAN+rVV10's value."}, {"quantity": "energy of the highest saddle, from the reactants apart", "eV": {"r²SCAN+rVV10": 2.1, "HSE06-D3(BJ)": 2.39, "optB88-vdW": 2.13, "rev-vdW-DF2": 2.53}, "agreement": "The slab's 4 methods with dispersion agree on the sign, and span 0.43 eV, or 20% of r²SCAN+rVV10's value."}, {"quantity": "reaction energy with all the products on the surface, from the reactants apart", "eV": {"r²SCAN+rVV10": 1.58, "HSE06-D3(BJ)": 1.94, "optB88-vdW": 1.62, "rev-vdW-DF2": 2.0}, "agreement": "The slab's 4 methods with dispersion agree on the sign, and span 0.42 eV, or 27% of r²SCAN+rVV10's value."}], "states": [{"state": "saddle 2", "is": "a saddle", "energy_eV": 2.1, "lengths_Å": {"Ru121–O102": 2.21, "C122–Cu85": 2.38, "Ru121–C122": 3.61, "Ru121–C123": 4.44, "Ru121–C126": 5.36, "Ru121–C127": 5.22, "Ru121–C128": 4.19}, "angles_deg": {"C122–Ru121–O102": 63, "C123–Ru121–O102": 59, "C126–Ru121–O102": 72, "C127–Ru121–O102": 83, "C128–Ru121–O102": 82, "Ru121–C122–Cu85": 129}, "imaginary_wavenumber_per_cm": 79, "bonded_neighbours_Å": {"Cu85": "O101 1.89, O78 1.89, Cu90 2.73, Cu93 2.79", "O102": "H118 0.97, Cu86 1.92, Cu94 1.93, Ru121 2.21", "Ru121": "C142 2.09, C139 2.09, C138 2.10, C144 2.11, C143 2.13, O102 2.21", "C122": "H129 1.08, C123 1.42, C128 1.43", "C123": "C126 1.41, C122 1.42, C124 1.50", "C126": "H135 1.08, C123 1.41, C127 1.42", "C127": "H136 1.08, C128 1.40, C126 1.42", "C128": "H137 1.08, C127 1.40, C122 1.43"}, "bader_charges_e": {"Cu85": 0.63, "O102": -1.16, "Ru121": 0.61, "C122": -0.18, "C123": -0.08, "C126": -0.13, "C127": -0.09, "C128": -0.15, "sum over the atoms from the gas": -0.09}, "gap_eV": {"r²SCAN+rVV10": 0.64, "HSE06-D3(BJ)": 1.36}, "dipole_e_Å": -0.05}, {"state": "the path's end", "is": "a minimum", "energy_eV": 1.58, "lengths_Å": {"Ru121–O102": 2.27, "C122–Cu85": 1.99, "Ru121–C122": 4.23, "Ru121–C123": 5.37, "Ru121–C126": 6.42, "Ru121–C127": 6.2, "Ru121–C128": 4.93}, "bonded_neighbours_Å": {"Cu85": "O78 1.93, O101 2.15, C122 1.99, Cu94 2.54", "O102": "H118 0.98, Cu86 1.89, Cu94 2.05, Ru121 2.27", "Ru121": "C138 2.10, C139 2.11, C142 2.11, C143 2.13, C144 2.14, O99 2.20, O102 2.27", "C122": "H129 1.08, C123 1.44, C128 1.45, Cu85 1.99", "C123": "C126 1.39, C122 1.44, C124 1.50", "C126": "H135 1.08, C123 1.39, C127 1.43", "C127": "H136 1.08, C128 1.39, C126 1.43", "C128": "H137 1.08, C127 1.39, C122 1.45"}, "bader_charges_e": {"Cu85": 0.59, "O102": -1.14, "Ru121": 0.69, "C122": -0.2, "C123": -0.05, "C126": -0.11, "C127": -0.08, "C128": -0.14, "sum over the atoms from the gas": 0.06}, "gap_eV": {"r²SCAN+rVV10": 0.86, "HSE06-D3(BJ)": 1.76}, "dipole_e_Å": 0.05, "other_bonds_since_the_reactants": "O99–Ru121 formed"}], "notes_on_the_results": {"doubts": ["At saddle 2 none of the step's own bonds is clearly forming or breaking: each is either well beyond a bond's length or little changed by the unstable mode, in which Ru121 moves most. So it's either a very loose saddle or that of another motion on the way, such as a group's turning. Values that rest on it are this path's, and a better path may lie lower."]}}], "rates": {"about": "Rates are by transition-state theory, from each named method's energies on r²SCAN+rVV10's structures, with a value for each temperature. The spread is the range of the methods' logarithms. rev-vdW-DF2 and optB88-vdW are close kin, so their agreement shows little. Gases are ideal, with their translation, rigid rotation, symmetry number and spin. Calculated vibrations are r²SCAN+rVV10's harmonic ones, of the whole molecule and of the surface's light atoms that it engages. A small imaginary one counts as real, and any under 50 cm⁻¹ is raised to that. Estimated vibrations come from a rule of ours, which turns a gas's rigid motions into soft vibrations and is fitted to calculated ones, so their prefactors are only typical ones. On 919 calculated states, most of them outside that fit, it misses the free energy's thermal part by 12% on average (about 13-fold in a rate at 280 °C), and by far more with bulky ligands, so it's shifted to match a like calculated state where there is one. Every site is taken to cover 0.2 nm², to match the calculated one, to ignore its neighbours and to trap each molecule that strikes it while it's empty. Desorption follows from that by detailed balance. “At once” marks a constant over kT/h, about 10¹³ s⁻¹, where this theory fails and no spread is given. A reaction's rate is how fast an unreacted site is converted for good, if that were its only reaction. A product can fall back until its by-product leaves, or until a further step uses it up, which is assumed to take a second. Only the time that a site spends unreacted is counted, so a rate can exceed that step's. The rate includes the wait for a molecule, so it can't exceed the collisions, and methods that all reach that limit may still differ on the barrier. Tunnelling, other conformers and a weakly bound molecule's free gliding are left out, so the spread isn't the whole error. These are single steps on an ideal face, and not rates of growth.", "celsius": [150, 250, 350, 450], "gas_pressure_Pa": 10, "log10_collisions_with_a_site_per_second": [4.2, 4.1, 4.1, 4.1], "the_whole_molecule": {"vibrations": "calculated", "entropy_of_adsorption_J_per_mol_K_at_250_C_and_1_bar": -187, "desorption": {"log10_prefactor_per_second_at_250_C": 17.7, "arrhenius_activation_energy_eV_at_250_C": {"r²SCAN+rVV10": 1.01, "rev-vdW-DF2": 0.77, "optB88-vdW": 1.06, "HSE06-D3(BJ)": 1.15}, "log10_rate_constant_per_second": {"r²SCAN+rVV10": [5.6, 8.0, 9.5, 10.6], "rev-vdW-DF2": [8.5, 10.3, 11.5, 12.3], "optB88-vdW": [5.0, 7.4, 9.1, 10.2], "HSE06-D3(BJ)": [4.0, 6.6, 8.4, 9.6], "spread": [4.5, 3.7, 3.1, 2.7]}}, "log10_share_of_sites_taken_if_it_did_not_react": {"r²SCAN+rVV10": [-1.5, -3.8, -5.4, -6.5], "rev-vdW-DF2": [-4.3, -6.2, -7.4, -8.2], "optB88-vdW": [-0.9, -3.3, -5.0, -6.1], "HSE06-D3(BJ)": [-0.2, -2.5, -4.3, -5.6], "spread": [4.1, 3.7, 3.1, 2.6]}}, "reactions": [{"equation": "Ru(EtCp)₂ → C₁₄H₁₇Ru* + H*, by C–H scission, and then H₂O leaves to the gas, taking the face's OH with it", "vibrations": "calculated", "over_its_transition_state_from_the_bound_molecule": {"log10_prefactor_per_second_at_250_C": 13.5, "arrhenius_activation_energy_eV_at_250_C": {"r²SCAN+rVV10": 1.49, "rev-vdW-DF2": 1.44, "optB88-vdW": 1.52, "HSE06-D3(BJ)": 1.56}, "log10_rate_constant_per_second": {"r²SCAN+rVV10": [-4.2, -0.9, 1.4, 3.1], "rev-vdW-DF2": [-3.6, -0.4, 1.8, 3.5], "optB88-vdW": [-4.6, -1.2, 1.2, 2.9], "HSE06-D3(BJ)": [-5.1, -1.5, 0.9, 2.6], "spread": [1.5, 1.1, 0.9, 0.9]}}, "log10_reverse_rate_constant_per_second": {"r²SCAN+rVV10": [-3.7, -0.4, 1.8, 3.4], "rev-vdW-DF2": [-2.1, 0.8, 2.8, 4.3], "optB88-vdW": [-2.1, 0.9, 2.9, 4.3], "HSE06-D3(BJ)": [-3.3, -0.1, 2.1, 3.6], "spread": [1.6, 1.3, 1.1, 0.9]}, "desorption_of_its_by_product": {"log10_prefactor_per_second_at_250_C": 16.5, "arrhenius_activation_energy_eV_at_250_C": {"r²SCAN+rVV10": 0.47, "optB88-vdW": 0.4}, "log10_rate_constant_per_second": {"r²SCAN+rVV10": [10.8, 11.9, 12.6, 13.1], "rev-vdW-DF2": [12.4, "at once", "at once", "at once"], "optB88-vdW": [11.7, 12.6, "at once", "at once"], "HSE06-D3(BJ)": [12.2, "at once", "at once", "at once"], "spread": [1.6, null, null, null]}}, "log10_chance_that_a_colliding_molecule_reacts_before_it_leaves": {"r²SCAN+rVV10": [-9.9, -8.8, -8.1, -7.5], "rev-vdW-DF2": [-12.2, -10.7, -9.6, -8.8], "optB88-vdW": [-9.6, -8.6, -7.9, -7.3], "HSE06-D3(BJ)": [-9.1, -8.2, -7.5, -7.0], "spread": [3.1, 2.5, 2.1, 1.8]}, "log10_rate_per_site_per_second_if_it_were_the_only_reaction": {"r²SCAN+rVV10": [-5.7, -4.7, -4.0, -3.4], "rev-vdW-DF2": [-8.0, -6.5, -5.5, -4.8], "optB88-vdW": [-5.5, -4.5, -3.8, -3.3], "HSE06-D3(BJ)": [-5.3, -4.0, -3.4, -3.0], "spread": [2.7, 2.5, 2.1, 1.8]}}, {"equation": "O–H* + Ru(EtCp)₂ → O–Ru(EtCp)* + EtCpH", "vibrations": "calculated", "over_its_transition_state_from_the_bound_molecule": {"log10_prefactor_per_second_at_250_C": 12.8, "log10_rate_constant_per_second": {"r²SCAN+rVV10": [-11.0, -6.5, -3.4, -1.1], "rev-vdW-DF2": [-11.8, -7.1, -3.9, -1.6], "optB88-vdW": [-11.6, -6.9, -3.8, -1.5], "HSE06-D3(BJ)": [-15.9, -10.4, -6.7, -4.0], "spread": [4.9, 3.9, 3.3, 2.9]}}, "log10_rate_per_site_per_second_if_it_were_the_only_reaction": {"r²SCAN+rVV10": [-12.7, -10.3, -8.8, -7.7], "rev-vdW-DF2": [-16.1, -13.2, -11.3, -9.8], "optB88-vdW": [-12.4, -10.2, -8.7, -7.6], "HSE06-D3(BJ)": [-16.4, -13.0, -11.0, -9.6], "spread": [4.0, 3.0, 2.6, 2.2]}}, {"equation": "Ru(EtCp)₂ → Ru(EtCp)* + EtCp*", "note": "By r²SCAN+rVV10 at 150 °C its product mostly falls back, so its rate rests on the assumed further step, and would be higher if that is quicker.", "vibrations": "calculated and estimated", "over_its_transition_state_from_the_bound_molecule": {"log10_prefactor_per_second_at_250_C": 13.5, "log10_rate_constant_per_second": {"r²SCAN+rVV10": [-23.8, -16.7, -11.8, -8.3], "rev-vdW-DF2": [-26.0, -18.5, -13.3, -9.6], "optB88-vdW": [-24.8, -17.5, -12.5, -8.9], "HSE06-D3(BJ)": [-28.8, -20.8, -15.3, -11.3], "spread": [5.0, 4.1, 3.5, 3.0]}}, "log10_rate_per_site_per_second_if_it_were_the_only_reaction": {"r²SCAN+rVV10": [-33.5, -29.7, -27.1, -25.2], "rev-vdW-DF2": [-38.5, -33.7, -30.5, -28.1], "optB88-vdW": [-34.0, -30.1, -27.5, -25.5], "HSE06-D3(BJ)": [-38.1, -33.1, -30.0, -27.7], "spread": [5.0, 4.0, 3.4, 2.9]}}]}, "run_times": ["placing of the adsorbate's starts, by geometry alone: 7 s on 4 vCPUs (Intel Xeon).", "relaxations with a learned potential, and not DFT, 2 runs (153 atoms): 1 to 70 s each on one shared H100.", "anneals by molecular dynamics, and relaxations with a learned potential, and not DFT, 4 runs (136 to 153 atoms): 19 to 70 s each on one shared H100.", "search for poses with the learned potential PET-MAD-S 1.6.0 and D3 (153 atoms): 1,867 s on 16 vCPUs (AMD EPYC).", "r²SCAN+rVV10 relaxation, with the learned potential PET-MAD choosing the steps, 16 runs (120 to 153 atoms): 53 to 455 s each on 16 vCPUs (AMD EPYC).", "r²SCAN+rVV10 single point, with a search for lower electronic states, 23 runs (120 to 153 atoms): 111 to 496 s each on 16 vCPUs (AMD EPYC).", "r²SCAN+rVV10 relaxation of a molecule in the DFT code, with the learned potential PET-MAD choosing the steps, 2 runs (33 atoms): 48 to 336 s each on 16 vCPUs (AMD EPYC).", "r²SCAN+rVV10 single point of a molecule in the DFT code, with a search for lower electronic states (33 atoms): 36 s on 16 vCPUs (AMD EPYC).", "search for the step's paths with the learned potential PET-MAD and D3(BJ), 3 runs (153 atoms): 6,524 to 10,290 s each on 16 vCPUs (AMD EPYC, Intel Xeon).", "first guesses at the step's saddles with the learned potential PET-MAD and D3(BJ), 3 runs (153 atoms): 459 to 633 s each on 16 vCPUs (AMD EPYC, Intel Xeon).", "searches for saddles and their ends with a learned potential, and not DFT, 9 runs (153 atoms): 20 to 377 s each on one shared H100.", "turning groups about their bonds, with no energies, 3 runs: 2 to 3 s each on 4 vCPUs (Intel Xeon).", "checks of the proposed structures with the learned potential PET-MAD and D3(BJ), 3 runs (153 atoms): 209 to 1,599 s each on 8 vCPUs (AMD EPYC, Intel Xeon).", "r²SCAN+rVV10 search for saddles and their ends in the DFT code, with the learned potential PET-MAD choosing the steps, 3 runs (153 atoms): 2,904 to 7,361 s each on 16 vCPUs (AMD EPYC).", "rev-vdW-DF2 single point, with a search for lower electronic states, 4 runs (120 to 153 atoms): 57 to 152 s each on 16 vCPUs (AMD EPYC).", "optB88-vdW single point, with a search for lower electronic states, 4 runs (120 to 153 atoms): 74 to 166 s each on 16 vCPUs (AMD EPYC).", "HSE06-D3(BJ) single point, with a search for lower electronic states, 3 runs (120 to 153 atoms): 23 to 26 s each on one H200.", "rev-vdW-DF2 single point of a molecule in the DFT code, with a search for lower electronic states (33 atoms): 32 s on 16 vCPUs (AMD EPYC).", "optB88-vdW single point of a molecule in the DFT code, with a search for lower electronic states (33 atoms): 22 s on 16 vCPUs (AMD EPYC).", "HSE06-D3(BJ) single point of a molecule in the DFT code, with a search for lower electronic states (33 atoms): 10 s on one H200.", "rev-vdW-DF2 single points on 3 structures in the DFT code, with a search for lower electronic states (153 atoms): 378 s on 16 vCPUs (AMD EPYC).", "optB88-vdW single points on 3 structures in the DFT code, with a search for lower electronic states (153 atoms): 389 s on 16 vCPUs (AMD EPYC).", "HSE06-D3(BJ) single points on 3 structures in the DFT code, with a search for lower electronic states (153 atoms): 90 s on one H100.", "r²SCAN+rVV10 relaxation of a molecule in the DFT code, with the learned potential PET-MAD choosing the steps, 2 runs (3 to 17 atoms): 42 to 43 s each on 8 vCPUs (AMD EPYC, Intel Xeon).", "r²SCAN+rVV10 single point of a molecule in the DFT code, with a search for lower electronic states, 2 runs (3 to 17 atoms): 31 to 69 s each on 8 vCPUs (AMD EPYC, Intel Xeon).", "HSE06-D3(BJ) single point, with a search for lower electronic states, 2 runs (136 to 150 atoms): 28 to 30 s each on one H100.", "rev-vdW-DF2 single point of a molecule in the DFT code, with a search for lower electronic states, 2 runs (3 to 17 atoms): 30 to 32 s each on 8 vCPUs (AMD EPYC, Intel Xeon).", "optB88-vdW single point of a molecule in the DFT code, with a search for lower electronic states, 2 runs (3 to 17 atoms): 31 to 32 s each on 8 vCPUs (AMD EPYC, Intel Xeon).", "HSE06-D3(BJ) single point of a molecule in the DFT code, with a search for lower electronic states, 2 runs (3 to 17 atoms): 32 to 41 s each on 8 vCPUs (AMD EPYC, Intel Xeon).", "rev-vdW-DF2 single points on 4 structures in the DFT code, with a search for lower electronic states (153 atoms): 551 s on 16 vCPUs (AMD EPYC).", "optB88-vdW single points on 4 structures in the DFT code, with a search for lower electronic states (153 atoms): 514 s on 16 vCPUs (AMD EPYC).", "HSE06-D3(BJ) single points on 4 structures in the DFT code, with a search for lower electronic states (153 atoms): 124 s on one H100.", "rev-vdW-DF2 single points on 5 structures in the DFT code, with a search for lower electronic states (153 atoms): 632 s on 16 vCPUs (AMD EPYC).", "optB88-vdW single points on 5 structures in the DFT code, with a search for lower electronic states (153 atoms): 678 s on 16 vCPUs (AMD EPYC).", "HSE06-D3(BJ) single points on 5 structures in the DFT code, with a search for lower electronic states (153 atoms): 158 s on one H200.", "r²SCAN+rVV10 force constants by finite differences in the DFT code, 21 runs (33 to 153 atoms): 225 to 6,799 s each on 16 vCPUs (AMD EPYC, Intel Xeon).", "r²SCAN+rVV10 force constants by finite differences in the DFT code, 2 runs (3 to 17 atoms): 123 to 1,204 s each on 8 vCPUs (Intel Xeon).", "r²SCAN+rVV10 relaxation, with the learned potential PET-MAD choosing the steps (150 atoms): 193 s on 32 vCPUs (AMD EPYC).", "r²SCAN+rVV10 single point, with a search for lower electronic states (150 atoms): 135 s on 32 vCPUs (AMD EPYC).", "r²SCAN+rVV10 scan of a by-product's bond to the surface in the DFT code, with the learned potential PET-MAD choosing the steps (153 atoms): 828 s on 16 vCPUs (AMD EPYC).", "r²SCAN+rVV10 force constants by finite differences in the DFT code, 3 runs (150 atoms): 2,241 to 6,463 s each on 32 vCPUs (Intel Xeon).", "rev-vdW-DF2 single point, with a search for lower electronic states (150 atoms): 58 s on 32 vCPUs (AMD EPYC).", "optB88-vdW single point, with a search for lower electronic states (150 atoms): 180 s on 32 vCPUs (Intel Xeon)."]}